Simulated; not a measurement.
{"film": "amorphous In–Ga–Zn oxide (In:Ga:Zn = 1:3:2)", "defect": "one H in an oxygen vacancy", "method": "Plane-wave PAW DFT in VASP 6.6.1, with the potentials In_d, Ga_d_GW, Zn, O and H, at 450 eV, in a periodic amorphous cell of about 72 metal atoms, made self-consistent at the one k-point (¼, ¼, ¼). Each run begins with a rough one in PBEsol, which in a charged cell gives a BRMIX warning, as it starts from neutral atoms. Every run is a single point at a structure that r²SCAN relaxed in our DFT code, in a cell that a learned potential had quenched. A defect's structure is a minimum from a search about one site. It needn't be the lowest there, nor its charge the stable one. The cell has one defect for about 100 O, and a uniform background cancels any charge. Its O are matched to the perfect film's by the least movement, which also names any vacant site, and a distance from the defect is from the nearest of that site and its H. r²SCAN and LAK are meta-GGAs, and HSE06 is a screened hybrid. A quadrupole coupling, as NMR sees it, is C_Q = eQV_zz/h, where V_zz is the largest principal value in size of the electric field gradient at the nucleus, with the atoms at rest and no spin. η is that tensor's asymmetry, from 0 to 1, and near 1 the sign of C_Q means little. Q is 2.85783 for ²H, −25.58 for ¹⁷O, 772 for ¹¹⁵In, 107 for ⁷¹Ga and 122 for ⁶⁷Zn, in mb (Pyykkö, Mol. Phys. 116, 1328, 2018), the last good to 8%. The cores are frozen, so their polarisation is left out. The atoms described are any H, any hydroxyl's O, the nearest metal to any H on metal and, where electrons are trapped, the nearby metal or pair of metals whose spheres gain most s electrons in r²SCAN. Beside an H, those must also match the metals that hold the electrons in our DFT code. If that leaves no O or no metal, the most changed one is added, which is that within 4 Å whose 1s level the defect moves most, up or down. In, Ga and Zn count as bonded to O within 2.65, 2.35 and 2.5 Å, and to H within 2.45, 2.2 and 2.25, and H to O within 1.3.", "film's_making": "The film is modelled by 8 cubic, periodic and stoichiometric cells of 168 atoms, with no surface and no hydrogen of their own. A learned potential cooled each from a melt, at 10 K/ps from 1,900 to 700 K, at no pressure. r²SCAN relaxed the cells to zero pressure, though a cube keeps a shear stress of about 1 GPa, and aged them: it put a vacancy (neutral, and +2) or a proton at each O, or a hydride beside each metal atom, relaxed, undid that and relaxed again, and kept any form that was over 0.04 eV lower with no O–O or metal–metal bond. A wider search can still find lower ones. A sputtered or ALD film isn't made so, and its structure may differ.", "known_errors": "Against PySCF's r²SCAN with all electrons in 11 small molecules, the gradients at In, Ga and Zn were on average 10 to 12% too small with the usual potentials, and 2 to 4% with semicore ones, which free the next s and p shells. With either they were about 4% too small at O, and 3% too large at H. In four cells of amorphous InGaZnO₄, semicore potentials raised In's by 10%, Ga's by 9% and Zn's by 4%. No value here is corrected for that. In five defects' cells with the usual potentials, a cutoff of 600 eV or four k-points moved an element's in r²SCAN by under 1% on average. No larger cell was tried, and no second code has repeated a film.", "lab_check": "Against seven measured couplings of Zn, Ga and O in crystalline oxides and hydroxides, r²SCAN's median miss was 20%, which misses our bar of 15%, LAK's 20% and HSE06's 18%. r²SCAN's were 20 to 26% too small at three Ga, 43% at the one Zn, and up to 17% too large at three O. With semicore potentials, which we tried afterwards, its median miss was 18%. We found none at In or H, or in a film.", "series": "Quadrupole couplings: single H atoms in oxygen vacancies in amorphous In–Ga–Zn oxide (In:Ga:Zn = 1:3:2)", "cell": {"name": "cell 8, site 142", "atoms_with_no_defect": "In12 Ga36 Zn24 O96", "side_Å": 12.84, "film's_density_g/cm³": 5.48}, "charge": "+1", "hydrogen_is": "H on metal", "metals_about_the_vacant_site_in_the_perfect_film": "Ga3", "atoms_within_4_Å_of_the_defect_or_described_below,_by_their_numbers_in_this_cell,_xyz_in_Å": "the vacant site: 0.28 -0.01 0.06; H 167: 0.00 0.00 0.00; Ga 42: -0.77 0.92 1.17; Ga 16: -0.30 -1.25 -1.16; O 139: 0.58 -0.61 -2.64; O 123: -2.10 -1.11 -1.50; O 96: -2.59 0.66 0.93; O 119: -1.07 -1.55 2.11; O 91: -0.66 2.69 0.65; O 90: -0.06 0.93 2.84; O 140: 0.15 -2.90 -0.57; O 143: 2.86 -1.49 0.61; O 76: 2.80 1.13 1.45; Ga 14: -3.07 0.36 -0.81; Ga 24: -1.01 2.79 -1.19; O 84: 0.55 2.50 -2.03; Ga 41: 3.71 0.02 0.10; Ga 12: 0.06 -0.89 3.38; O 93: 3.26 1.37 -1.09; Zn 58: -0.65 -3.25 1.27; O 103: -2.52 1.87 -1.69; In 10: 2.09 1.19 -2.84; O 74: 1.87 -1.07 3.41", "nuclei": [{"nucleus": "²H of atom 167", "is": "an H on metal", "neighbours_(and_how_many_O_each_metal_has)": "Ga at 1.67 Å (3 O), Ga at 1.74 Å (3 O); nearest O at 2.77 and 2.81 Å", "C_Q_MHz": {"r²SCAN": 0.088, "LAK": 0.091, "HSE06": 0.091}, "η": {"r²SCAN": 0.13, "LAK": 0.13, "HSE06": 0.13}}, {"nucleus": "¹⁷O of atom 143", "is": "the most changed O within 4 Å", "neighbours_(and_how_many_O_each_metal_has)": "Ga at 1.81 Å (5 O), Zn at 1.87 Å (5 O), Zn at 2.01 Å (4 O)", "from_the_defect_Å": 3.03, "in_the_perfect_film": "Ga at 1.80 Å (4 O), Zn at 1.87 Å (4 O), Zn at 1.99 Å (3 O)", "moved_from_there_Å": 0.28, "in_the_perfect_film_in_r²SCAN": {"C_Q_MHz": 3.76, "η": 0.67}, "C_Q_MHz": {"r²SCAN": -2.67, "LAK": -2.52, "HSE06": -2.78}, "η": {"r²SCAN": 0.62, "LAK": 0.61, "HSE06": 0.62}}, {"nucleus": "⁷¹Ga of atom 42", "is": "the nearest metal to an H on metal", "neighbours": "O at 1.82, 1.85 and 1.85 Å; H at 1.67 Å; nearest metal Ga at 2.98 Å", "from_the_defect_Å": 1.67, "in_the_perfect_film": "O at 1.82, 1.84, 1.85 and 1.86 Å; nearest metal Ga at 3.00 Å", "moved_from_there_Å": 0.17, "in_the_perfect_film_in_r²SCAN": {"C_Q_MHz": -8.9, "η": 0.3}, "C_Q_MHz": {"r²SCAN": -13.6, "LAK": -13.5, "HSE06": -14.3}, "η": {"r²SCAN": 0.6, "LAK": 0.57, "HSE06": 0.65}}], "other_atoms_within_4_Å": {"columns": "the atom (and its neighbours), its distance from the defect in Å, C_Q in MHz in the perfect film in r²SCAN, the same here in r²SCAN, LAK and HSE06, and η here in r²SCAN", "rows": ["Ga 16 (3 O and 1 H, was 4 O) 1.74 14.9 24.2 24.2 25.5 0.45", "O 139 (InGaZn2) 2.77 -2.15 -2.29 -2.09 -2.45 0.90", "O 123 (InGa2) 2.81 5.12 5.21 4.85 5.48 0.47", "O 96 (Ga3) 2.83 6.55 6.62 6.36 6.75 0.08", "O 119 (GaZn2) 2.83 4.50 3.29 3.05 3.38 0.81", "O 91 (InGa2) 2.85 3.82 4.79 4.50 4.96 0.39", "O 90 (Ga3) 2.95 5.53 5.41 5.07 5.61 0.33", "O 140 (Ga2Zn) 2.96 5.63 5.77 5.36 5.95 0.68", "O 76 (Ga3) 3.10 4.09 -5.37 -5.12 -5.54 0.65", "Ga 14 (4 O) 3.20 -18.9 -18.9 -18.9 -19.6 0.71", "Ga 24 (4 O) 3.20 -21.5 -17.6 -17.6 -18.3 0.97", "O 84 (InGa2) 3.26 5.37 5.51 5.11 5.75 0.68", "Ga 41 (5 O, was 4 O) 3.44 -14.9 -22.8 -22.9 -23.9 0.34", "Ga 12 (4 O) 3.44 21.3 23.4 23.4 24.4 0.51", "O 93 (InGa2) 3.48 5.49 5.15 4.74 5.40 0.81", "Zn 58 (4 O) 3.55 14.3 13.2 13.4 13.4 0.74", "O 103 (Ga2Zn) 3.56 4.06 4.08 3.81 4.23 0.63", "In 10 (6 O) 3.63 -300 -258 -255 -274 0.28", "O 74 (Ga2Zn) 3.85 5.77 5.46 5.14 5.61 0.50"]}, "run_times": ["r²SCAN ground state, with core levels and field gradients, in VASP, 2 runs (168 atoms): 898 to 939 s each on 16 vCPUs (Intel Xeon).", "LAK ground state, with core levels and field gradients, in VASP (168 atoms): 592 s on 16 vCPUs (Intel Xeon).", "HSE06 ground state, with core levels and field gradients, in VASP (168 atoms): 2,624 s on 16 vCPUs (AMD EPYC)."]}